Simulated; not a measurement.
{"formula": "Dy2Co3Ge5", "space_group": "C2/c", "property": "orbital make-up of the electronic states", "method": {"name": "r²SCAN, with Löwdin's projections of the states", "program": "our DFT code", "known_error": "In our tests on 61 crystals, our DFT code and VASP agreed within 0.05 eV on a centre and 1 point on a share nine times in ten, but another choice of orbitals often changes a share by 10 to 60% of itself, and typically moves a centre by 0.1 eV, or by 0.3 for an early metal's d and 0.7 for a metal's p."}, "notes": ["Our DFT code projects the states on free atoms' orbitals, made orthogonal by Löwdin's method, and our own script averages over energy, so counts and shares are approximate.", "A shell's centre is the mean energy of the middle 80% of its filled states, over all its element's atoms, and its marks are the means around their 10% and 90% points. Its count includes its share of the bonds, so a formally empty shell has one too.", "Energies are from the Fermi level, and states are counted down to −12 eV, or −17 for Dy 5d, Ge 4s and Ge 4p. A shell may have gaps between its marks, so its centre is a mean and needn't be a level. Weight in a distant band can pull a mark far out, and the centre too.", "Densities of states are of both spins, and are converged to about 5%, except beside narrow peaks and in dips. Those at the Fermi level are averaged over about 0.1 eV, so beside a steep edge they take in its tail.", "The rest of the states lies in shells that aren't named, such as most elements' outer s, or in no orbital, as between the atoms. Most metals' empty p shells aren't projected on, so their neighbours' counts and shares take in part of that weight.", "The d shell of Dy is wide enough to take in part of the neighbours' states, so its weight in the filled states and at the Fermi level can be too high.", "The remaining notes are on the crystal's structure and ground state.", "Dy is calculated as trivalent, with its 4f electrons held in the core, so their moment and levels are left out. Its PAW file is pslibrary's, regenerated with an added f projector that was set by agreement with VASP.", "r²SCAN can give a metal moments that are too large, or that the real one lacks, and can choose the wrong order."], "values": {"filled_shells": {"Dy 5d": {"electrons_per_atom": 2.3, "centre_eV": -3.12, "lower_mark_eV": -9.0, "upper_mark_eV": -0.6}, "Co 3d": {"electrons_per_atom": 8.0, "centre_eV": -1.81, "lower_mark_eV": -3.6, "upper_mark_eV": -0.7}, "Ge 4s": {"electrons_per_atom": 1.4, "centre_eV": -9.13, "lower_mark_eV": -11.8, "upper_mark_eV": -4.5}, "Ge 4p": {"electrons_per_atom": 2.8, "centre_eV": -3.73, "lower_mark_eV": -7.9, "upper_mark_eV": -1.2}}, "states_at_the_fermi_level_per_eV_per_atom": 0.44, "mean_states_per_eV_per_atom_in_ranges_from_the_fermi_level": {"−1.5 to 0 eV": 0.95, "−0.3 to 0 eV": 0.43, "0 to 0.3 eV": 0.39, "0 to 1.5 eV": 0.35}, "shares_at_the_fermi_level_percent": {"Co 3d": 50, "Ge 4p": 23, "Dy 5d": 19, "Ge 4s": 3, "the rest": 4}, "states_at_the_fermi_level_per_eV_per_atom_of_its_element": {"Dy 5d": 0.43, "Co 3d": 0.74, "Ge 4s": 0.023, "Ge 4p": 0.21}}, "structure": {"cell": {"a": 11.025, "b": 11.672, "c": 5.729, "beta": 119.84}, "sites": [["Dy", "8f", 0.2344, 0.1371, 0.233], ["Co", "4e", 0, 0.5039, 0.25], ["Co", "8f", 0.1022, 0.1394, 0.6169], ["Ge", "4e", 0, 0.0066, 0.25], ["Ge", "4e", 0, 0.2688, 0.25], ["Ge", "4e", 0, 0.7208, 0.25], ["Ge", "8f", 0.1656, 0.406, 0.1698]], "relaxed_in": "r²SCAN", "starting_structure": "a calculated one from the Materials Project"}, "ground_state": {"method": "r²SCAN", "program": "our DFT code", "energy_above_hull_meV_per_atom": 0, "magnetic_order_without_4f_moments": "ferromagnetic"}, "notes_on_the_results": {"notes": ["Within 1.5 eV of the Fermi level the density of states, per eV and atom and averaged over about 0.1 eV, is highest (1.73) at −1.45 eV. It stays above half of that from −2.33 to −0.83 eV, which reaches beyond those 1.5 eV. Within 1.5 eV of the Fermi level it is lowest (0.28) at +0.65 eV."]}, "run_times": {"this_property": ["Our DFT code, r²SCAN single point with density of states (20 atoms, 175 k-points, 1,053-point k-mesh for the density of states, spin-polarised): 5.7 min on 16 vCPUs (AMD EPYC)."]}}